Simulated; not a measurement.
{"material": "amorphous SiO₂/largely crystalline HfO₂ with an oxide layer of 75% Y and 25% Sc", "family": "dipole layers between amorphous silica and largely crystalline hafnia", "design": {"dopant": "Y", "codopant": "Sc", "share": 25}, "added_cations_1e14_per_cm2": {"Sc": 1.81, "Y": 5.44}, "method": "Learned potentials made this structure. NEP89 quenched the two films, and PET-MAD relaxed them, and then, with every mass set to 25 u, melted the middle of the stack at 5000 K, held it at 3200 K for 4.5 ps, cooled it to 1400 K in 9 ps and then to 100 K, and relaxed it. r²SCAN at 500 eV (PAW, Γ point, dipole correction) then relaxed it for up to 12 steps, towards 0.12 eV/Å. Atoms tagged 0 stayed where the potentials put them, and those tagged 2 moved as one body. The undoped stacks' and crystalline oxides' values were calculated beforehand in the DFT code, with the same PAW files. A threshold shift is the vacuum step of a blank, which is the same stack with a layer of HfO₂, less this stack's.", "check_against_measurements": "This method missed its check: for six elements, differences between mean shifts were 0.32 V off, where 0.25 was allowed and predicting no change gives 0.44. That supports a large change's direction, and not its size. The other quantities are unchecked. Measured with Sc alone, in other stacks: −0.05 V for a whole film of its oxide, with fixed charge taken out (Adachi et al., ECS Transactions 11(4), 157, 2007). Measured with Y alone, in other stacks: −0.14 V for 0.1 nm of its oxide, and −0.22 V for 0.7 nm (Zheng et al., IEEE Transactions on Electron Devices, 2022).", "limits": "There is no silicon channel, gate metal or fixed charge, and the layer was put at the interface by hand. The potentials have no explicit long-range electrostatics. PET-MAD's energies favour large dipoles more than r²SCAN's do, so it probably exaggerates differences between layers. The slab's free faces can set its gap. The melt's height is fixed by an assumed volume for each oxide, which the added thickness mostly repeats.", "note": "This is one small glass. Its step scatters from glass to glass by 0.6 to 1.2 V, depending on the layer, so only the mean of many is a prediction. A state's shares are as the DFT code divides it among the atoms, and another division would give other shares.", "zero_of_the_shifts": "The blank only adds HfO₂ to HfO₂, which should shift nothing, yet its vacuum step lies 0.26 ± 0.05 V from that of the stack with no layer, for an unknown cause. So the zero of these shifts is unsure by about that much, and those from the blank were mostly more negative than the measured ones.", "threshold_shift_of_all_cells_V": {"mean": -0.371, "standard_error": 0.071, "cells": 128, "mean_from_the_stack_with_no_layer": -0.106}, "r2SCAN": {"vacuum_step_hafnia_less_silica_eV": -0.372, "slab_gap_eV": 4.093, "highest_filled_state_shares": {"Si": 0.0, "O": 0.95, "Hf": 0.04, "Y": 0.0, "Sc": 0.0}, "lowest_empty_state_shares": {"Si": 0.0, "O": 0.32, "Hf": 0.36, "Y": 0.01, "Sc": 0.31}, "threshold_shift_V": -1.228, "largest_force_left_eV_per_angstrom": 0.086, "dopants": {"Sc": {"effective_coordination_number": 5.33, "oxygen_bond_angstrom": 2.137, "share_of_its_oxygens_on_Si": 0.2, "share_of_its_oxygens_on_Hf": 0.9}, "Y": {"effective_coordination_number": 4.76, "oxygen_bond_angstrom": 2.235, "share_of_its_oxygens_on_Si": 0.56, "share_of_its_oxygens_on_Hf": 0.44}}, "Si_O_Si_bridges": 42, "oxygens_on_one_Si": 12, "O_O_bonds": 0}, "structure_from_the_learned_potentials": {"cell_angstrom": [10.5, 10.5, 29.0], "elements": "Si Si Si Si O Si O O O O O O O O Si O Si O O O O Si Si O Si O Si Si O Si O Si O O Si O O Si Si O Si O O O Si O Si O O O O O O O O Si O O O Si O O O O O O Si O O O Si O O O O Hf Hf Hf O O Hf O Hf O Hf O O Hf O O Hf Hf O O Hf Hf O O Hf Hf O O O O Hf O O Hf O Hf O O Hf O O O O O O O Hf O O O O Hf Hf O O O O O Hf Hf O O O O O O O O Hf Hf O Y O Y Y O Y O Sc O O O O Y Y O Sc O O O", "tags": "10110101010010101001100110010000001010010001110011011111001011010101111012222222211112211112212111111122111221212121221211121121221112221212222211111111111111111111", "positions_angstrom": [[6.106, 2.11, 11.553], [0.029, 0.477, 6.149], [8.254, 3.678, 12.948], [1.372, 1.038, 9.786], [0.359, 4.674, 5.51], [10.058, 3.475, 10.573], [9.82, 3.483, 7.532], [7.544, 2.469, 12.157], [0.684, 6.24, 7.72], [6.38, 8.236, 12.521], [0.181, 1.954, 5.498], [3.672, 9.9, 7.802], [0.142, 7.306, 10.052], [10.15, 7.222, 5.521], [4.833, 3.782, 9.443], [7.643, 7.976, 5.599], [10.367, 6.01, 9.092], [6.54, 6.491, 7.397], [8.519, 3.264, 5.229], [5.852, 2.64, 10.011], [1.861, 8.964, 11.649], [5.299, 6.483, 8.409], [2.772, 0.63, 7.2], [4.956, 2.81, 12.457], [9.71, 10.35, 15.247], [7.267, 3.893, 7.452], [9.726, 9.904, 8.67], [3.618, 3.692, 12.133], [4.418, 3.445, 7.901], [9.18, 8.419, 6.026], [9.658, 9.838, 5.35], [4.358, 3.107, 6.33], [4.987, 6.878, 5.318], [2.139, 1.494, 8.428], [2.414, 6.084, 13.237], [1.559, 10.446, 6.358], [2.591, 7.874, 9.414], [0.732, 6.16, 6.09], [6.57, 6.749, 5.809], [5.229, 8.014, 8.998], [3.713, 6.039, 5.981], [9.44, 8.628, 7.645], [3.912, 6.239, 7.585], [8.797, 3.102, 14.366], [3.798, 8.877, 9.077], [3.712, 10.221, 13.082], [8.556, 4.02, 8.406], [9.779, 0.637, 7.594], [6.148, 0.498, 11.71], [1.922, 6.403, 11.694], [2.232, 6.563, 5.588], [0.335, 2.097, 10.379], [5.499, 5.304, 9.48], [9.134, 0.83, 16.519], [8.616, 3.28, 9.821], [1.6, 7.646, 10.728], [7.074, 5.351, 5.158], [8.817, 5.601, 8.73], [9.748, 3.76, 12.144], [9.993, 3.36, 5.921], [0.388, 4.699, 9.923], [2.47, 0.865, 10.94], [3.708, 4.437, 5.633], [0.651, 10.102, 9.455], [3.584, 1.677, 6.242], [2.296, 3.006, 12.619], [7.146, 3.866, 5.827], [3.606, 3.876, 10.487], [4.206, 9.613, 10.477], [8.487, 9.844, 9.692], [3.089, 10.064, 11.648], [5.812, 2.971, 5.597], [7.712, 6.779, 15.184], [0.741, 6.678, 23.789], [7.744, 6.678, 23.782], [4.244, 0.059, 22.311], [5.993, 2.724, 23.412], [7.743, 0.061, 22.313], [5.993, 4.194, 22.019], [9.496, 6.723, 21.826], [9.492, 2.724, 23.418], [4.596, 0.172, 20.196], [0.94, 9.283, 17.87], [9.398, 2.338, 19.29], [4.935, 4.664, 17.034], [5.994, 6.722, 21.826], [9.494, 4.195, 22.027], [5.057, 0.572, 16.69], [1.197, 0.657, 18.233], [1.243, 3.842, 18.205], [4.521, 7.814, 17.04], [7.744, 5.309, 22.308], [7.739, 3.872, 23.839], [0.658, 5.514, 20.158], [0.744, 5.311, 22.314], [9.93, 4.176, 18.913], [4.204, 1.835, 18.11], [8.391, 9.952, 14.434], [7.909, 5.745, 16.74], [2.237, 2.106, 17.268], [4.863, 9.233, 15.472], [6.608, 4.22, 16.048], [2.49, 1.475, 21.829], [2.492, 9.447, 22.028], [8.674, 0.697, 18.593], [8.97, 4.008, 17.119], [4.767, 6.298, 15.707], [0.741, 0.062, 22.314], [5.995, 1.472, 21.828], [6.068, 5.95, 19.738], [2.49, 6.726, 21.83], [3.201, 6.028, 17.776], [4.243, 5.31, 22.31], [7.979, 5.308, 20.147], [4.245, 6.676, 23.784], [5.728, 9.451, 17.785], [9.492, 9.446, 22.022], [4.244, 3.869, 23.837], [9.537, 9.28, 18.786], [5.994, 9.444, 22.022], [5.867, 9.212, 19.764], [6.874, 1.514, 17.921], [7.441, 0.107, 20.104], [0.743, 1.429, 23.789], [3.132, 0.766, 16.007], [9.384, 7.39, 19.748], [2.493, 2.723, 23.414], [7.407, 7.8, 19.823], [7.742, 9.12, 23.839], [0.74, 9.121, 23.84], [0.143, 9.179, 16.008], [4.537, 7.692, 19.336], [2.503, 6.422, 19.662], [2.492, 7.974, 23.416], [4.244, 9.118, 23.838], [0.743, 3.872, 23.842], [3.424, 3.69, 16.338], [7.743, 1.429, 23.788], [4.145, 5.377, 20.294], [4.242, 1.427, 23.783], [2.493, 4.196, 22.025], [9.493, 1.475, 21.832], [5.994, 7.972, 23.412], [9.492, 7.973, 23.412], [6.243, 6.395, 17.757], [6.298, 10.048, 13.857], [1.144, 7.936, 19.391], [6.086, 6.41, 13.798], [0.614, 2.697, 13.835], [1.388, 5.16, 14.097], [6.656, 9.214, 10.638], [7.368, 4.976, 12.907], [5.615, 1.998, 19.534], [3.823, 5.181, 12.903], [6.218, 1.315, 15.297], [5.727, 4.052, 18.853], [0.41, 0.507, 14.33], [1.722, 5.0, 16.247], [2.445, 9.49, 14.783], [1.065, 2.914, 15.858], [7.791, 2.496, 16.048], [9.462, 6.326, 18.079], [2.676, 8.616, 16.988], [2.718, 7.427, 14.046]]}, "structure_after_r2SCAN": {"cell_angstrom": [10.5, 10.5, 29.0], "elements": "Si Si Si Si O Si O O O O O O O O Si O Si O O O O Si Si O Si O Si Si O Si O Si O O Si O O Si Si O Si O O O Si O Si O O O O O O O O Si O O O Si O O O O O O Si O O O Si O O O O Hf Hf Hf O O Hf O Hf O Hf O O Hf O O Hf Hf O O Hf Hf O O Hf Hf O O O O Hf O O Hf O Hf O O Hf O O O O O O O Hf O O O O Hf Hf O O O O O Hf Hf O O O O O O O O Hf Hf O Y O Y Y O Y O Sc O O O O Y Y O Sc O O O", "tags": "10110101010010101001100110010000001010010001110011011111001011010101111012222222211112211112212111111122111221212121221211121121221112221212222211111111111111111111", "positions_angstrom": [[6.148, 2.201, 11.576], [0.029, 0.477, 6.149], [8.343, 3.786, 12.927], [1.372, 1.033, 9.781], [0.359, 4.674, 5.51], [10.086, 3.475, 10.55], [9.82, 3.483, 7.532], [7.582, 2.56, 12.202], [0.684, 6.24, 7.72], [6.543, 8.39, 12.59], [0.181, 1.954, 5.498], [3.672, 9.9, 7.802], [0.154, 7.31, 10.047], [10.15, 7.222, 5.521], [4.844, 3.799, 9.439], [7.643, 7.976, 5.599], [10.373, 6.01, 9.092], [6.54, 6.491, 7.397], [8.519, 3.264, 5.229], [5.881, 2.678, 10.017], [1.868, 9.014, 11.622], [5.299, 6.483, 8.409], [2.772, 0.63, 7.2], [5.013, 2.939, 12.461], [9.934, 10.587, 15.274], [7.267, 3.893, 7.452], [9.726, 9.904, 8.67], [3.662, 3.804, 12.138], [4.418, 3.445, 7.901], [9.18, 8.419, 6.026], [9.658, 9.838, 5.35], [4.358, 3.107, 6.33], [4.987, 6.878, 5.318], [2.139, 1.494, 8.428], [2.471, 6.208, 13.261], [1.559, 10.446, 6.358], [2.608, 7.883, 9.422], [0.732, 6.16, 6.09], [6.57, 6.749, 5.809], [5.229, 8.015, 9.0], [3.713, 6.039, 5.981], [9.44, 8.628, 7.645], [3.912, 6.239, 7.585], [8.911, 3.284, 14.356], [3.812, 8.887, 9.086], [3.74, 10.296, 13.058], [8.556, 4.02, 8.406], [9.779, 0.637, 7.594], [6.193, 0.588, 11.732], [1.937, 6.472, 11.723], [2.232, 6.563, 5.588], [0.317, 2.078, 10.348], [5.534, 5.307, 9.465], [9.369, 1.103, 16.505], [8.629, 3.288, 9.821], [1.603, 7.682, 10.731], [7.074, 5.351, 5.158], [8.817, 5.601, 8.73], [9.816, 3.813, 12.107], [9.993, 3.36, 5.921], [0.416, 4.69, 9.88], [2.486, 0.896, 10.916], [3.708, 4.437, 5.633], [0.66, 10.093, 9.438], [3.584, 1.677, 6.242], [2.35, 3.086, 12.599], [7.146, 3.866, 5.827], [3.631, 3.945, 10.484], [4.227, 9.634, 10.479], [8.488, 9.866, 9.687], [3.1, 10.105, 11.643], [5.812, 2.971, 5.597], [8.041, 6.936, 15.142], [1.054, 7.061, 23.786], [8.058, 7.061, 23.779], [4.557, 0.442, 22.309], [6.306, 3.107, 23.409], [8.057, 0.444, 22.31], [6.307, 4.577, 22.016], [9.809, 7.106, 21.824], [9.806, 3.106, 23.416], [4.901, 0.532, 20.185], [1.204, 9.591, 17.914], [9.659, 2.65, 19.292], [5.152, 4.943, 17.083], [6.308, 7.105, 21.823], [9.807, 4.578, 22.025], [5.275, 0.86, 16.691], [1.448, 0.96, 18.288], [1.495, 4.128, 18.224], [4.779, 8.101, 17.057], [8.057, 5.692, 22.306], [8.053, 4.254, 23.836], [0.954, 5.852, 20.149], [1.057, 5.694, 22.312], [10.19, 4.485, 18.936], [4.499, 2.206, 18.078], [8.623, 10.104, 14.489], [8.171, 6.013, 16.764], [2.493, 2.398, 17.299], [5.079, 9.496, 15.479], [6.827, 4.507, 16.077], [2.803, 1.858, 21.826], [2.806, 9.83, 22.025], [8.959, 1.003, 18.587], [9.213, 4.28, 17.135], [5.039, 6.578, 15.722], [1.055, 0.444, 22.312], [6.308, 1.854, 21.826], [6.374, 6.284, 19.741], [2.803, 7.109, 21.828], [3.478, 6.302, 17.789], [4.557, 5.693, 22.308], [8.324, 5.675, 20.121], [4.558, 7.059, 23.782], [5.973, 9.772, 17.791], [9.806, 9.829, 22.02], [4.558, 4.252, 23.834], [9.796, 9.589, 18.781], [6.308, 9.827, 22.019], [6.15, 9.539, 19.767], [7.153, 1.825, 17.899], [7.71, 0.47, 20.087], [1.056, 1.812, 23.787], [3.336, 1.005, 16.056], [9.673, 7.684, 19.735], [2.806, 3.106, 23.412], [7.692, 8.139, 19.798], [8.055, 9.503, 23.837], [1.054, 9.504, 23.837], [0.405, 9.46, 16.049], [4.794, 8.035, 19.342], [2.81, 6.779, 19.675], [2.805, 8.357, 23.413], [4.557, 9.501, 23.836], [1.057, 4.254, 23.839], [3.646, 3.996, 16.325], [8.057, 1.812, 23.786], [4.451, 5.731, 20.292], [4.556, 1.81, 23.781], [2.807, 4.579, 22.023], [9.806, 1.858, 21.83], [6.307, 8.355, 23.409], [9.806, 8.356, 23.41], [6.494, 6.707, 17.759], [6.565, 10.235, 13.909], [1.41, 8.272, 19.437], [6.354, 6.567, 13.864], [0.729, 2.934, 13.911], [1.446, 5.283, 14.122], [6.674, 9.28, 10.684], [7.487, 5.102, 12.837], [5.937, 2.314, 19.53], [3.852, 5.289, 12.898], [6.448, 1.548, 15.286], [6.045, 4.373, 18.882], [0.592, 0.74, 14.318], [1.916, 5.262, 16.266], [2.612, 9.683, 14.843], [1.29, 3.157, 15.909], [7.973, 2.767, 16.095], [9.754, 6.629, 18.042], [2.915, 8.869, 17.024], [2.762, 7.54, 14.101]]}, "run_times": ["melt and quench of 2 cells with the learned potential PET-MAD, 64 runs (164 atoms): 2,374 to 6,176 s each on 4 vCPUs (AMD EPYC, Intel Xeon).", "r²SCAN relaxation, 128 runs (164 atoms): 116 to 1,543 s each on 16 vCPUs (AMD EPYC, Intel Xeon).", "HSE06 single point, 4 runs (164 atoms): 417 to 856 s each on 16 vCPUs (AMD EPYC, Intel Xeon)."]}